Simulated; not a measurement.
{"material": "amorphous SiO₂/largely crystalline HfO₂ with an oxide layer of 50% Mg and 50% Sr, at 10.9×10¹⁴ cations/cm²", "family": "thinner and thicker dipole layers between amorphous silica and largely crystalline hafnia", "design": {"dopant": "Mg", "codopant": "Sr", "share": 50, "cations": 12}, "added_cations_1e14_per_cm2": {"Mg": 5.44, "Sr": 5.44}, "method": "Learned potentials made this structure. NEP89 quenched the two films, and PET-MAD relaxed them, and then, with every mass set to 25 u, melted the middle of the stack at 5000 K, held it at 3200 K for 4.5 ps, cooled it to 1400 K in 9 ps and then to 100 K, and relaxed it. r²SCAN at 500 eV (PAW, Γ point, dipole correction) then relaxed it for up to 12 steps, towards 0.12 eV/Å. Atoms tagged 0 stayed where the potentials put them, and those tagged 2 moved as one body. The undoped stacks' and crystalline oxides' values were calculated beforehand in the DFT code, with the same PAW files. A threshold shift is the vacuum step of a blank, which is the same stack with a layer of HfO₂, less this stack's. The blank's layer has as many cations as this one. What HSE06 adds to the blank is taken from a blank with eight. No cell was tested for whether bonds still join the silica to the hafnia.", "check_against_measurements": "At this dose the method failed its check. With La, Al and Y, mean shifts from the blank were 0.37 V off, where predicting no shift gives 0.29, though the three came out in the measured order. From the stack with no layer, which wasn't the check's zero, they were 0.20 V off. The measured values were interpolated or scaled from other doses, and the other elements and quantities are unchecked at this one. Measured with Mg alone, in other stacks: −0.2 V (Ritzenthaler et al., ICICDT 2015) and −0.5 V (Sato et al., VLSI Symposium 2008), both at unknown doses. Measured with Sr alone, in other stacks: the most negative of five caps of unknown dose (Kirsch et al., Applied Physics Letters, 2008), whose shifts were 0.25 to 0.6 V in size (Sivasubramani et al., VLSI Symposium 2007).", "limits": "There is no silicon channel, gate metal or fixed charge, and the layer was put at the interface by hand. The potentials have no explicit long-range electrostatics. PET-MAD's energies favour large dipoles more than r²SCAN's do, so it probably exaggerates differences between layers. The slab's free faces can set its gap. The melt's height is fixed by an assumed volume for each oxide, which the added thickness mostly repeats.", "note": "This is one small glass. Its step scatters from glass to glass by 0.6 to 1.2 V, depending on the layer, so only the mean of many is a prediction. A state's shares are as the DFT code divides it among the atoms, and another division would give other shares.", "zero_of_the_shifts": "The blank only adds HfO₂ to HfO₂, which should shift nothing, yet its vacuum step lies 0.41 ± 0.05 V from that of the stack with no layer, for an unknown cause. So the zero of these shifts is unsure by about that much, and those from the blank were mostly more negative than the measured ones.", "threshold_shift_of_all_cells_V": {"mean": -1.234, "standard_error": 0.091, "cells": 128, "mean_from_the_stack_with_no_layer": -0.824}, "r2SCAN": {"vacuum_step_hafnia_less_silica_eV": 0.233, "slab_gap_eV": 3.629, "highest_filled_state_shares": {"O": 0.95, "Si": 0.0, "Hf": 0.03, "Mg": 0.01, "Sr": 0.02}, "lowest_empty_state_shares": {"O": 0.67, "Si": 0.25, "Hf": 0.0, "Mg": 0.02, "Sr": 0.05}, "threshold_shift_V": -2.027, "largest_force_left_eV_per_angstrom": 0.118, "dopants": {"Mg": {"effective_coordination_number": 4.61, "oxygen_bond_angstrom": 2.024, "share_of_its_oxygens_on_Si": 0.32, "share_of_its_oxygens_on_Hf": 0.76}, "Sr": {"effective_coordination_number": 5.34, "oxygen_bond_angstrom": 2.529, "share_of_its_oxygens_on_Si": 0.48, "share_of_its_oxygens_on_Hf": 0.66}}, "Si_O_Si_bridges": 41, "oxygens_on_one_Si": 14, "O_O_bonds": 0}, "structure_from_the_learned_potentials": {"cell_angstrom": [10.5, 10.5, 30.0], "elements": "O O O O O O O O O O Si O O Si O Si O Si Si Si O O Si O Si Si O O O O O O O O O Si Si Si Si O O O O Si Si Si Si O O O O O O Si O Si Si Si O Si Si O O O Si O O O O O O O O O Hf O O Hf O O O O Hf Hf O Hf Hf O O O O O O O Hf Hf Hf O O O Hf O O O O Hf O O O O O Hf Hf O O O O Hf O O O Hf Hf O O Hf Hf O O O Hf O Hf O O Hf Hf O Hf O Hf O O O Mg O Mg Mg Mg Mg Sr O Sr O O O Sr O O Sr Sr O O O Sr O Mg O", "tags": "111111010110011001101100110001111110100000001100101011010100010101000000212212122222111121121111122112211112221212222211212122112222211111212211111111111111111111111111", "positions_angstrom": [[1.585, 5.156, 11.857], [3.819, 5.3, 13.257], [10.233, 8.151, 12.943], [1.307, 0.482, 10.166], [9.736, 4.551, 10.999], [8.384, 10.477, 15.887], [4.453, 9.65, 6.927], [9.473, 9.774, 10.942], [8.537, 1.467, 6.478], [8.832, 7.083, 10.848], [2.964, 5.976, 12.096], [7.376, 3.233, 5.165], [0.946, 4.693, 7.167], [4.411, 1.266, 11.815], [3.432, 0.238, 12.557], [6.876, 3.673, 9.089], [5.668, 2.308, 6.69], [4.619, 9.238, 14.937], [1.805, 2.032, 10.413], [7.638, 4.477, 6.206], [7.411, 4.818, 10.125], [6.976, 2.133, 9.622], [7.037, 1.801, 5.951], [3.736, 7.984, 8.986], [9.878, 0.545, 15.966], [10.39, 10.27, 9.715], [4.227, 7.091, 6.579], [0.634, 2.072, 6.759], [2.06, 8.692, 7.06], [7.634, 8.718, 12.414], [5.351, 2.178, 12.734], [3.929, 5.861, 10.643], [5.428, 0.319, 10.796], [0.894, 2.611, 11.622], [8.516, 3.431, 15.486], [10.15, 5.696, 7.191], [10.034, 3.272, 14.935], [1.544, 3.213, 7.496], [5.978, 0.838, 9.338], [6.539, 0.26, 5.574], [0.088, 8.867, 8.893], [5.784, 6.479, 8.556], [7.687, 3.846, 7.704], [4.573, 2.698, 7.816], [6.32, 7.804, 12.57], [4.77, 6.985, 9.781], [0.469, 8.68, 7.311], [9.09, 5.178, 6.066], [5.466, 7.835, 11.034], [5.279, 3.87, 8.731], [5.204, 8.689, 13.429], [10.352, 9.984, 6.535], [3.358, 2.191, 10.898], [9.148, 8.409, 11.84], [9.738, 0.863, 8.665], [0.383, 4.094, 12.029], [5.798, 6.813, 6.948], [8.913, 5.634, 10.171], [4.536, 1.378, 8.772], [9.944, 0.983, 7.065], [3.575, 8.362, 7.397], [2.612, 7.533, 12.342], [6.461, 5.6, 6.12], [0.542, 9.896, 15.697], [6.073, 9.755, 6.79], [4.889, 0.278, 15.191], [9.519, 5.755, 8.684], [6.605, 8.215, 6.638], [3.15, 3.108, 7.156], [6.627, 10.364, 8.206], [1.504, 2.949, 9.084], [10.481, 7.232, 6.794], [4.668, 1.326, 23.017], [9.45, 5.46, 16.979], [1.166, 8.047, 24.407], [1.163, 9.301, 22.824], [6.354, 9.972, 21.06], [6.415, 5.462, 23.306], [6.645, 5.939, 17.075], [1.168, 6.575, 23.019], [6.414, 4.088, 24.777], [8.162, 9.303, 22.824], [9.915, 5.464, 23.307], [4.668, 2.795, 24.408], [4.839, 4.983, 19.132], [1.136, 9.113, 20.717], [1.347, 8.613, 17.074], [1.347, 2.36, 19.558], [8.165, 6.578, 23.017], [3.0, 8.975, 14.949], [2.908, 10.47, 21.132], [1.169, 4.05, 22.827], [6.419, 5.276, 21.228], [10.025, 8.007, 20.736], [0.925, 5.472, 16.905], [0.972, 4.057, 20.676], [3.193, 6.202, 19.213], [2.917, 1.648, 24.834], [2.915, 4.089, 24.785], [3.015, 5.059, 17.315], [8.153, 3.872, 20.688], [9.911, 1.649, 24.834], [2.917, 6.899, 24.835], [3.118, 1.747, 17.175], [9.835, 2.767, 20.9], [7.779, 4.311, 17.298], [8.422, 0.01, 19.115], [6.415, 9.339, 24.782], [8.166, 1.331, 23.008], [4.666, 6.578, 23.015], [2.924, 4.919, 21.043], [9.913, 0.213, 23.308], [2.815, 1.072, 18.947], [6.414, 6.897, 24.834], [9.915, 6.899, 24.833], [4.672, 9.302, 22.822], [4.663, 4.05, 22.826], [2.915, 0.213, 23.307], [4.416, 10.144, 18.916], [10.053, 0.061, 21.105], [1.165, 1.326, 23.024], [4.917, 3.85, 20.787], [4.667, 8.047, 24.406], [9.89, 5.264, 21.183], [2.916, 9.34, 24.776], [8.166, 2.797, 24.403], [4.485, 9.131, 20.699], [8.401, 2.748, 18.772], [8.166, 4.055, 22.821], [6.42, 1.646, 24.831], [8.165, 8.047, 24.408], [9.914, 4.091, 24.778], [6.418, 0.21, 23.306], [4.174, 2.446, 19.548], [2.696, 7.812, 20.604], [9.864, 1.414, 19.296], [8.304, 9.209, 20.585], [8.084, 5.174, 19.195], [1.166, 2.799, 24.411], [0.794, 3.827, 15.782], [2.916, 5.461, 23.311], [9.91, 9.34, 24.779], [10.462, 7.673, 17.951], [10.257, 1.644, 14.747], [3.831, 8.979, 11.978], [1.219, 7.013, 15.663], [4.194, 3.449, 17.694], [1.379, 8.026, 13.947], [4.672, 8.569, 17.812], [9.613, 6.538, 19.465], [4.705, 5.976, 15.554], [6.505, 6.364, 13.165], [8.19, 7.895, 16.78], [1.109, 5.424, 19.101], [5.386, 8.316, 16.046], [10.184, 3.98, 13.464], [2.503, 1.058, 14.926], [6.053, 3.108, 16.964], [4.955, 7.556, 19.49], [6.78, 1.636, 14.944], [5.692, 4.428, 12.077], [2.962, 7.676, 17.772], [6.533, 2.678, 20.813], [7.792, 7.805, 19.305], [6.38, 1.268, 18.824], [10.291, 1.283, 17.339], [6.472, 6.305, 19.316], [1.398, 9.976, 18.827]]}, "structure_after_r2SCAN": {"cell_angstrom": [10.5, 10.5, 30.0], "elements": "O O O O O O O O O O Si O O Si O Si O Si Si Si O O Si O Si Si O O O O O O O O O Si Si Si Si O O O O Si Si Si Si O O O O O O Si O Si Si Si O Si Si O O O Si O O O O O O O O O Hf O O Hf O O O O Hf Hf O Hf Hf O O O O O O O Hf Hf Hf O O O Hf O O O O Hf O O O O O Hf Hf O O O O Hf O O O Hf Hf O O Hf Hf O O O Hf O Hf O O Hf Hf O Hf O Hf O O O Mg O Mg Mg Mg Mg Sr O Sr O O O Sr O O Sr Sr O O O Sr O Mg O", "tags": "111111010110011001101100110001111110100000001100101011010100010101000000212212122222111121121111122112211112221212222211212122112222211111212211111111111111111111111111", "positions_angstrom": [[1.608, 5.078, 11.765], [3.843, 5.246, 13.14], [10.218, 8.039, 12.787], [1.331, 0.455, 10.114], [9.716, 4.602, 11.004], [8.511, 10.079, 15.432], [4.453, 9.65, 6.927], [9.461, 9.808, 10.921], [8.537, 1.467, 6.478], [8.735, 7.134, 10.734], [2.97, 5.918, 11.995], [7.376, 3.233, 5.165], [0.946, 4.693, 7.167], [4.386, 1.21, 11.764], [3.389, 0.161, 12.447], [6.876, 3.673, 9.089], [5.668, 2.308, 6.69], [4.72, 9.132, 14.822], [1.799, 2.006, 10.389], [7.638, 4.477, 6.206], [7.403, 4.82, 10.109], [6.971, 2.134, 9.624], [7.037, 1.801, 5.951], [3.736, 7.984, 8.986], [9.996, 0.146, 15.554], [10.395, 10.272, 9.706], [4.227, 7.091, 6.579], [0.634, 2.072, 6.759], [2.06, 8.692, 7.06], [7.618, 8.771, 12.343], [5.34, 2.108, 12.668], [3.938, 5.811, 10.564], [5.418, 0.269, 10.76], [0.836, 2.57, 11.547], [8.59, 3.0, 15.254], [10.15, 5.696, 7.191], [10.12, 2.939, 14.743], [1.544, 3.213, 7.496], [5.978, 0.838, 9.338], [6.539, 0.26, 5.574], [0.088, 8.867, 8.893], [5.784, 6.479, 8.556], [7.687, 3.846, 7.704], [4.573, 2.698, 7.816], [6.347, 7.785, 12.452], [4.765, 6.957, 9.752], [0.469, 8.68, 7.311], [9.09, 5.178, 6.066], [5.496, 7.818, 10.941], [5.279, 3.87, 8.731], [5.185, 8.611, 13.276], [10.352, 9.984, 6.535], [3.343, 2.167, 10.875], [9.11, 8.412, 11.756], [9.738, 0.863, 8.665], [0.377, 4.064, 11.975], [5.798, 6.813, 6.948], [8.885, 5.656, 10.159], [4.536, 1.378, 8.772], [9.944, 0.983, 7.065], [3.575, 8.362, 7.397], [2.618, 7.479, 12.21], [6.461, 5.6, 6.12], [0.666, 9.494, 15.273], [6.073, 9.755, 6.79], [4.923, 0.182, 14.99], [9.519, 5.755, 8.684], [6.605, 8.215, 6.638], [3.15, 3.108, 7.156], [6.627, 10.364, 8.206], [1.504, 2.949, 9.084], [10.481, 7.232, 6.794], [4.761, 0.969, 22.634], [9.477, 5.175, 16.459], [1.259, 7.69, 24.024], [1.256, 8.944, 22.44], [6.453, 9.636, 20.685], [6.508, 5.105, 22.923], [6.65, 5.65, 16.712], [1.261, 6.218, 22.636], [6.507, 3.73, 24.394], [8.255, 8.946, 22.441], [10.008, 5.107, 22.924], [4.761, 2.438, 24.025], [4.931, 4.65, 18.764], [1.22, 8.781, 20.34], [1.613, 8.303, 16.727], [1.424, 1.995, 19.205], [8.258, 6.221, 22.633], [3.129, 8.76, 14.926], [2.979, 10.13, 20.764], [1.262, 3.692, 22.444], [6.539, 4.94, 20.84], [10.108, 7.684, 20.345], [0.961, 5.202, 16.587], [1.056, 3.694, 20.312], [3.28, 5.847, 18.88], [3.01, 1.29, 24.451], [3.008, 3.731, 24.402], [3.049, 4.727, 17.016], [8.26, 3.548, 20.301], [10.004, 1.292, 24.451], [3.011, 6.542, 24.451], [3.22, 1.482, 16.905], [9.914, 2.422, 20.526], [7.808, 4.025, 16.936], [8.499, -0.307, 18.721], [6.508, 8.982, 24.399], [8.259, 0.974, 22.625], [4.759, 6.22, 22.632], [3.018, 4.58, 20.669], [10.006, -0.144, 22.924], [2.924, 0.745, 18.639], [6.507, 6.539, 24.45], [10.009, 6.542, 24.45], [4.765, 8.945, 22.439], [4.756, 3.693, 22.442], [3.008, -0.144, 22.924], [4.529, 9.815, 18.585], [10.144, -0.272, 20.698], [1.258, 0.968, 22.64], [5.028, 3.522, 20.422], [4.76, 7.69, 24.023], [9.98, 4.92, 20.806], [3.009, 8.983, 24.392], [8.259, 2.44, 24.02], [4.571, 8.799, 20.36], [8.517, 2.44, 18.37], [8.259, 3.698, 22.438], [6.513, 1.289, 24.448], [8.258, 7.69, 24.025], [10.007, 3.733, 24.395], [6.511, -0.147, 22.923], [4.263, 2.101, 19.25], [2.755, 7.478, 20.198], [9.939, 1.09, 18.9], [8.388, 8.89, 20.187], [8.21, 4.875, 18.797], [1.259, 2.441, 24.028], [0.894, 3.41, 15.612], [3.01, 5.103, 22.928], [10.004, 8.983, 24.396], [10.745, 7.225, 17.542], [10.369, 1.328, 14.391], [3.83, 8.923, 11.849], [1.48, 6.663, 15.299], [4.292, 3.152, 17.364], [1.357, 7.969, 13.791], [4.949, 8.223, 17.59], [9.738, 6.212, 19.116], [4.45, 5.977, 15.413], [6.622, 6.347, 13.002], [8.295, 7.515, 16.332], [1.165, 5.06, 18.749], [5.628, 8.225, 15.816], [10.205, 3.887, 13.405], [2.527, 0.985, 14.753], [6.151, 2.773, 16.661], [5.08, 7.194, 19.252], [6.901, 1.323, 14.645], [5.763, 4.365, 12.122], [3.234, 7.328, 17.387], [6.644, 2.356, 20.409], [7.894, 7.504, 18.878], [6.459, 0.947, 18.449], [10.412, 0.847, 16.945], [6.587, 5.977, 18.975], [1.547, 9.599, 18.425]]}, "run_times": ["melt and quench of 2 cells with the learned potential PET-MAD, 64 runs (168 atoms): 3,238 to 5,884 s each on 4 vCPUs (AMD EPYC, Intel Xeon).", "r²SCAN relaxation, 128 runs (168 atoms): 125 to 979 s each on 16 vCPUs (AMD EPYC, Intel Xeon).", "HSE06 single point, 4 runs (168 atoms): 448 to 914 s each on 16 vCPUs (AMD EPYC, Intel Xeon)."]}